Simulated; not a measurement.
{"formula": "Cu6Sn5", "space_group": "C2/c", "property": "relaxed structure and ground state", "method": {"name": "r²SCAN", "program": "VASP 6.6.1", "in_general": "The crystal is relaxed with density functional theory in VASP, a plane-wave PAW code, using r²SCAN, a meta-GGA functional, with spin. DFT starts from a learned potential's guess (PET-MAD or PET-OMat) where that lies near the starting structure, and from the starting structure too where the guess goes far. A few collinear magnetic orders are tried wherever a moment survives, and the relaxation keeps the starting symmetry unless such an order lowers it. All this is at 0 K, for perfectly ordered crystals, without zero-point energy, spin–orbit coupling, a Hubbard U or long-range dispersion forces. VASP gives the energies, forces and stresses, and our own optimiser moves the atoms and the cell, with the stress corrected for the finite cutoff.", "caveats": ["Grey tin, the reference for Sn, really lies about 0.02 eV per atom below white tin, the metal (Mehl et al., arXiv:2010.07168), and r²SCAN makes that 0.13. So a metal's formation energy can be about 0.1 eV too high for each Sn atom, as our fit to measured intermetallics also finds, with a wide scatter. That changes its energy above competing phases only as far as elemental Sn is one of those competing phases."]}, "notes": ["Grey tin, the reference for Sn, really lies about 0.02 eV per atom below white tin, the metal (Mehl et al., arXiv:2010.07168), and r²SCAN makes that 0.13. So a metal's formation energy can be about 0.1 eV too high for each Sn atom, as our fit to measured intermetallics also finds, with a wide scatter. That changes its energy above competing phases only as far as elemental Sn is one of those competing phases."], "structure": {"cell": {"a": 10.98, "b": 7.285, "c": 9.826, "beta": 98.59}, "sites": [["Cu", "4a", 0, 0, 0], ["Cu", "4e", 0, 0.1614, 0.25], ["Cu", "8f", 0.1011, 0.4751, 0.203], ["Cu", "8f", 0.1936, 0.0046, 0.8914], ["Sn", "4e", 0, 0.8012, 0.25], ["Sn", "8f", 0.1083, 0.3374, 0.4704], ["Sn", "8f", 0.2138, 0.1563, 0.1431]], "relaxed_in": "r²SCAN", "starting_structure": "a measured one from the Crystallography Open Database", "before_relaxation": {"space_group": "C2/c", "cell": {"a": 11.036, "b": 7.288, "c": 9.841, "beta": 98.81}, "sites": [["Cu", "4a", 0, 0, 0], ["Cu", "4e", 0, 0.1667, 0.25], ["Cu", "8f", 0.1, 0.4862, 0.2], ["Cu", "8f", 0.1959, 0.0069, 0.8917], ["Sn", "4e", 0, 0.8057, 0.25], ["Sn", "8f", 0.1083, 0.3472, 0.4666], ["Sn", "8f", 0.2116, 0.1667, 0.1442]]}}, "values": {"volume_Å3_per_atom": 17.66, "density_g_per_cm3": 8.33, "formation_energy_eV_per_atom": 0.017, "cohesive_energy_eV_per_atom": 3.57, "band_gap_eV": 0.0, "magnetic_order": "none"}, "measured": ["Measured at an unlisted temperature: a = 11.036 Å, b = 7.288 Å, c = 9.841 Å and β = 98.81° (Larsson et al., Acta Crystallographica B, 1994; COD 2101211). The relaxed volume is 0.6% smaller. In the measured cell, the relaxed fractional coordinates put every atom within 0.09 Å of its measured place."], "notes_on_the_results": {"notes": ["Relaxed Cu₆Sn₅: space group C2/c, 22 atoms in the primitive cell, 17.66 Å³ per atom, 8.33 g/cm³", "Neighbours: Cu1 has 4 Cu (2 at 2.52 and 2 at 2.72 Å) and 6 Sn (2 at 2.76, 2 at 2.79 and 2 at 2.85 Å). Cu2 has 6 Cu (2 at 2.61, 2 at 2.65 and 2 at 2.72 Å) and 5 Sn (1 at 2.62, 2 at 2.64 and 2 at 2.71 Å). Cu3 and Cu4 have 3 Cu at 2.52 to 2.65 Å and 6 Sn at 2.67 to 2.83 Å. Sn1 has 7 Cu at 2.62 to 2.85 Å and 4 Sn (2 at 3.31 and 2 at 3.33 Å). Sn2 and Sn3 have 7 Cu at 2.64 to 2.83 Å and 3 Sn at 3.31 to 3.33 Å.", "Formation energy: 0.017 eV per atom, from fcc Cu (space group Fm-3m) and grey Sn (space group Fd-3m).", "Magnetism: no moments. No lower state came from starting with parallel spins.", "Band gap (r²SCAN): none, so it is a metal. The density of states at the Fermi level, averaged over about 0.1 eV, is 0.31 per eV per atom."]}, "run_times": {"this_calculation": ["The learned potential PET-MAD, first guess at the structure, which DFT may not use (22 atoms): 21 s on 4 vCPUs (Intel Xeon).", "VASP, r²SCAN single point, 4 runs (22 atoms): from 3.2 min (18 k-points, spin-polarised, light settings) to 14 min (72 k-points, spin-polarised, light settings) on 16 vCPUs, summing to 35 min.", "The learned potential PET-OMat, finite-difference Hessian to precondition DFT's relaxation, 2 runs (22 atoms): 10 to 12 s each on 4 vCPUs (AMD EPYC).", "VASP, r²SCAN relaxation (22 atoms, 48 k-points, 3 steps): 20 min on 16 vCPUs (AMD EPYC).", "VASP, r²SCAN relaxation (22 atoms, 120 k-points, 3 steps): 22 min on 32 vCPUs (AMD EPYC).", "VASP, r²SCAN single point with band energies (22 atoms, 120 k-points, bands at 103 k-points): 24 min on 32 vCPUs (AMD EPYC).", "Together these used 39 vCPU-hours."]}}